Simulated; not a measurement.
{"formula": "CdBeS2", "space_group": "Pna2_1", "property": "large polarons", "method": {"name": "r²SCAN, by Fröhlich's model and Feynman's solution of it, from the band masses, the Born charges and the vibrations at Γ", "program": "dft", "known_error": "In our tests on six simple semiconductors and halides, the electrons' coupling lay within 20% of the value that follows from measurements in five (listed by Devreese, arXiv:cond-mat/0004497) and was half of it in CuCl (whose measured phonon we took from memory), and holes, edges of d or f bands and compounds of Pb, Bi or Po weren't tested."}, "notes": ["Masses are in electron masses, at the polar phonons' energy from each band edge, and α is the Fröhlich coupling. The model leaves out short-range forces, which can trap a carrier whatever its α.", "The remaining notes are on the crystal's structure and ground state.", "The gap in r²SCAN is typically 20 to 30% too narrow, by our tests."], "structure": {"cell": {"a": 6.443, "b": 7.657, "c": 6.196}, "sites": [["Cd", "4a", 0.0892, 0.1223, 0], ["Be", "4a", 0.0707, 0.6257, 0.0008], ["S", "4a", 0.0502, 0.596, 0.6592], ["S", "4a", 0.1111, 0.1543, 0.5927]], "relaxed_in": "r²SCAN", "starting_structure": "a calculated one from the Alexandria database"}, "values": {"electron_frohlich_coupling": 0.738, "electron_polaron_binding_meV": 33, "electron_polaron_mass_m_e": 0.34, "hole_frohlich_coupling": 1.34, "hole_polaron_binding_meV": 59, "hole_polaron_mass_m_e": 1.3, "mean_longitudinal_polar_phonon_meV": 44}, "ground_state": {"method": "r²SCAN", "program": "dft", "energy_above_hull_meV_per_atom": 31, "magnetic_order": "none"}, "notes_on_the_results": {"notes": ["ε∞ is 5.31 and ε₀ is 8.76, and 1/ε∞ − 1/ε₀, as a mean over directions, is 0.0741. The longitudinal polar modes that screen most lie between 21 and 72 meV. One mean stands for them only roughly.", "Electrons, at Γ: the conductivity mass is 0.30, and α uses ⟨√m⟩² = 0.30. Summed over the polar modes, α is 0.74, and with a mean phonon of 44 meV the length √(ħ/2mω) is 17.2 Å. The polaron is bound by 32.6 meV, and its mass is 0.34.", "Holes, at Γ: the conductivity mass is 0.99, and α uses ⟨√m⟩² = 0.98. Summed over the polar modes, α is 1.34, and with a mean phonon of 44 meV the length √(ħ/2mω) is 9.5 Å. The polaron is bound by 59.4 meV, and its mass is 1.3. With the band's anisotropy, the coupling adds to the polaron's mass, to first order, as α = 1.60 would in a round band. By direction and band, the masses run from about 0.31 to 1.9 or more, so one mass stands for them only roughly.", "Each band within 0.12 eV of an edge is calculated out to 0.4 Å⁻¹ from it, and interpolated smoothly between the calculated directions. The conductivity mass is from the carriers' mean squared speed in those bands, by Boltzmann's weights. Their kT is set to two fifths of the phonons' energy, so that a parabolic band's current would be carried at that energy.", "For the coupling and the range of masses, a band is taken as a parabola in each direction, which understates α and the polaron's mass where it flattens further out. Where it doesn't reach the phonons' energy, the parabola is fitted where it comes nearest to that, and is rough. In the coupling, a split-off band counts by its Boltzmann factor at 300 K, or is left out if it's over 0.04 eV away and flat in some direction. A polaron's mass is the conductivity mass times the factor that Feynman's whole solution gives for the ellipsoid that best fits its band."]}, "run_times": {"this_property": ["r²SCAN DFPT Γ-point phonons, permittivity and Born charges with their ground state (16 atoms, 36 k-points, further k-points of its own for the field's response): 2.8 min on 4 vCPUs (Intel Xeon 6975P-C).", "r²SCAN single point with band energies (16 atoms, 36 k-points, bands at 56 k-points): 16 s on 16 vCPUs (AMD EPYC).", "Together these used 15 vCPU-minutes."]}}